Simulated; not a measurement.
{"formula": "Au3Sn5Sb", "space_group": "P2/m", "property": "plasma frequency and Fermi velocity", "method": {"name": "r²SCAN", "program": "The DFT code and BoltzTraP2 26.3.1", "known_error": "In our tests on 28 metals, its plasma frequencies missed the measured ones by 13% in the median and were mostly too high, most of all in the magnets Fe and FeSn, at 1.7 and 2.6 times the measured."}, "notes": ["BoltzTraP2 interpolated the bands from 2448 irreducible k-points. The sums over the Fermi surface are at 300 K, without spin–orbit coupling. The plasma frequency is Drude's, unscreened. All electrons are taken to have one mean free path λ, which isn't calculated. Correlations that make electrons heavier are left out.", "The remaining notes are on the crystal's structure and ground state.", "r²SCAN puts grey tin, the reference for Sn, about 0.1 eV per atom too far below white tin, the metal (against the real difference in Mehl et al., arXiv:2010.07168). So a metal's formation energy can be about 0.1 eV too high for each Sn atom, as our fit to measured intermetallics also finds, with a wide scatter. That changes its energy above the hull only where elemental Sn is a competing phase."], "values": {"plasma_frequency_eV": 4.36, "rms_fermi_velocity_1e5_m_per_s": 7.68, "resistivity_times_mean_free_path_1e-16_ohm_m2": 21.6, "lowest_plasma_frequency_eV": 3.14, "highest_plasma_frequency_eV": 5.62, "resistivity_times_mean_free_path_along_best_axis_1e-16_ohm_m2": 13.5, "resistivity_times_mean_free_path_along_worst_axis_1e-16_ohm_m2": 36.4}, "structure": {"cell": {"a": 6.88, "b": 4.119, "c": 16.225, "beta": 90.61}, "sites": [["Au", "1a", 0, 0, 0], ["Au", "1h", 0.5, 0.5, 0.5], ["Au", "2m", -0.0009, 0, 0.6672], ["Au", "2n", 0.4997, 0.5, 0.8323], ["Sn", "2m", 0.3592, 0, 0.5963], ["Sn", "2m", 0.362, 0, 0.9312], ["Sn", "2m", 0.3661, 0, 0.2672], ["Sn", "2n", 0.1349, 0.5, 0.4316], ["Sn", "2n", 0.1369, 0.5, 0.0992], ["Sb", "2n", 0.1332, 0.5, 0.7655]], "relaxed_in": "r²SCAN", "starting_structure": "a calculated one from the Alexandria database"}, "ground_state": {"method": "r²SCAN", "program": "dft", "energy_above_hull_meV_per_atom": 1, "magnetic_order": "none"}, "notes_on_the_results": {"notes": ["The plasma frequency is 5.62 eV along b, 3.93 at 3° from the normal to the ab plane and 3.14 at 3° from a, with a root mean square of 4.36. On their own k-mesh, these sums have 0.31 states per eV and atom at the Fermi level.", "The resistivity times λ is 13.5 × 10⁻¹⁶ Ω m² along b, 26.7 at 2° from the normal to the ab plane and 36.4 at 2° from a, with a harmonic mean of 21.6."]}, "run_times": {"this_property": ["r²SCAN single point with band energies, 13 runs (18 atoms, 96 k-points): from 18 s (bands at 50 k-points) to 85 s (bands at 612 k-points) on 16 vCPUs, summing to 12 min.", "BoltzTraP2, band interpolation and Boltzmann transport, 5 runs (18 atoms): from 3 s (12 bands, 50 irreducible k-points) to 31 s (13 bands, 2,448 irreducible k-points) on 4 vCPUs (AMD EPYC), summing to 55 s.", "Together these used 3.4 vCPU-hours."]}}